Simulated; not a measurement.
{"formula": "CeHf7O16", "space_group": "P-1", "property": "electronic permittivity and Born charges", "method": {"name": "HSE06 perturbation theory, with the ions held, on the structure from r²SCAN", "program": "dft", "known_error": "In our tests of HSE06 on 19 crystals without moments, the electronic permittivity was typically 2% from the measured one, and at worst 35% too low."}, "notes": ["The indices and the reflectance, at normal incidence, hold well below the gap and above the vibrations, and the polarisability is by Clausius and Mossotti's relation. A single permittivity is a mean over directions, and the single index and the reflectance follow from the mean electronic permittivity. The principal indices are listed lowest first, and the birefringence is their spread.", "Tensors have x along a and y in the plane of a and b, and a Born tensor is that of the atom at its site's listed position, with a row for each direction of the field. An element's sites are numbered in the structure's order.", "The structure's stability wasn't tested in HSE06.", "The values leave out spin–orbit coupling.", "The remaining notes are on the crystal's structure and ground state.", "The gap in r²SCAN is typically 20 to 30% too narrow, by our tests."], "values": {"electronic_permittivity": 4.4, "refractive_index": 2.1, "principal_refractive_indices": [2.056, 2.111, 2.125], "birefringence": 0.069, "reflectance_below_the_gap": 0.126, "electronic_polarisability_Å3_per_formula_unit": 36.3, "electronic_permittivity_tensor": [[4.45, 0, -0.08], [0, 4.46, 0.09], [-0.08, 0.09, 4.29]], "born_charges_e": [{"site": "Ce", "mean": 5.49, "tensor": [[5.61, -0.06, 0.03], [-0.03, 5.5, 0.3], [0.09, 0.44, 5.37]]}, {"site": "Hf1", "mean": 5.12, "tensor": [[5.27, -0.08, -0.03], [-0.09, 5.16, 0.35], [0.03, 0.44, 4.93]]}, {"site": "Hf2", "mean": 5.09, "tensor": [[5.11, 0.01, -0.36], [0.07, 5.33, -0.11], [-0.57, -0.24, 4.82]]}, {"site": "Hf3", "mean": 5.13, "tensor": [[5.01, 0.05, -0.31], [0.03, 5.43, -0.1], [-0.52, -0.06, 4.95]]}, {"site": "Hf4", "mean": 5.14, "tensor": [[5.23, -0.01, -0.37], [0.09, 5.31, 0.12], [-0.39, -0.11, 4.86]]}, {"site": "Hf5", "mean": 5.23, "tensor": [[5.54, 0.25, -0.33], [0.19, 5.13, -0.04], [-0.36, -0.3, 5.03]]}, {"site": "Hf6", "mean": 5.12, "tensor": [[5.23, 0.08, -0.01], [0, 5.12, 0.43], [0.11, 0.52, 5.02]]}, {"site": "Hf7", "mean": 5.11, "tensor": [[5.35, -0.09, -0.08], [-0.08, 5.22, 0.38], [0.07, 0.57, 4.76]]}, {"site": "O1", "mean": -2.58, "tensor": [[-2.44, 0.12, -0.5], [0.23, -2.88, -1.32], [-0.41, -1.16, -2.42]]}, {"site": "O2", "mean": -2.66, "tensor": [[-2.48, -0.06, -0.62], [0.08, -2.91, -1.34], [-0.56, -1.32, -2.58]]}, {"site": "O3", "mean": -2.5, "tensor": [[-2.86, -0.18, -0.09], [-0.13, -2.26, 0.03], [-0.16, -0.06, -2.4]]}, {"site": "O4", "mean": -2.57, "tensor": [[-2.91, -0.23, -0.14], [-0.23, -2.31, 0.02], [-0.05, 0.04, -2.49]]}, {"site": "O5", "mean": -2.65, "tensor": [[-2.21, 0.05, -0.02], [0.07, -3.22, 0.06], [0.02, 0.15, -2.51]]}, {"site": "O6", "mean": -2.58, "tensor": [[-2.32, 0.01, -0.01], [0.02, -2.96, 0.11], [-0.09, 0.21, -2.48]]}, {"site": "O7", "mean": -2.59, "tensor": [[-2.83, 0.11, 1.04], [0, -2.43, 0.89], [1.02, 0.72, -2.5]]}, {"site": "O8", "mean": -2.58, "tensor": [[-2.86, 0.18, 1.03], [-0.01, -2.48, 0.93], [0.98, 0.87, -2.41]]}, {"site": "O9", "mean": -2.57, "tensor": [[-2.81, 0.08, 1.06], [-0.03, -2.44, 0.86], [1.04, 0.78, -2.47]]}, {"site": "O10", "mean": -2.7, "tensor": [[-3.11, 0.16, 1.17], [0, -2.42, 0.95], [1.21, 0.87, -2.58]]}, {"site": "O11", "mean": -2.55, "tensor": [[-2.26, -0.03, -0.01], [0, -2.94, 0.13], [-0.04, 0.21, -2.45]]}, {"site": "O12", "mean": -2.55, "tensor": [[-2.18, 0.07, -0.04], [-0.02, -3.04, 0.04], [-0.04, 0.14, -2.43]]}, {"site": "O13", "mean": -2.6, "tensor": [[-3.2, -0.25, -0.11], [-0.27, -2.12, -0.03], [-0.21, -0.07, -2.47]]}, {"site": "O14", "mean": -2.56, "tensor": [[-2.95, -0.24, -0.13], [-0.24, -2.16, -0.12], [-0.21, -0.14, -2.58]]}, {"site": "O15", "mean": -2.59, "tensor": [[-2.46, 0.07, -0.56], [0.22, -2.86, -1.26], [-0.42, -1.24, -2.45]]}, {"site": "O16", "mean": -2.6, "tensor": [[-2.47, -0.01, -0.59], [0.14, -2.78, -1.29], [-0.52, -1.25, -2.55]]}]}, "structure": {"cell": {"a": 8.584, "b": 8.612, "c": 9.554, "alpha": 110.58, "beta": 107.66, "gamma": 105.43}, "sites": [["Ce", "2i", 0.1283, 0.1184, 0.2786], ["Hf", "2i", 0.1264, 0.6138, 0.7828], ["Hf", "2i", 0.1665, 0.9082, 0.5343], ["Hf", "2i", 0.1692, 0.4147, 0.0368], ["Hf", "2i", 0.3324, 0.5979, 0.4696], ["Hf", "2i", 0.3392, 0.0962, 0.9654], ["Hf", "2i", 0.3753, 0.3843, 0.7178], ["Hf", "2i", 0.3787, 0.8784, 0.215], ["O", "2i", 0.086, 0.6326, 0.3987], ["O", "2i", 0.0994, 0.1407, 0.9066], ["O", "2i", 0.1112, 0.6467, 0.0144], ["O", "2i", 0.1116, 0.1478, 0.5237], ["O", "2i", 0.1328, 0.3654, 0.2395], ["O", "2i", 0.1457, 0.8486, 0.7405], ["O", "2i", 0.2375, 0.4476, 0.8582], ["O", "2i", 0.2383, 0.9346, 0.356], ["O", "2i", 0.2625, 0.5519, 0.6414], ["O", "2i", 0.275, 0.0464, 0.137], ["O", "2i", 0.3675, 0.1541, 0.7632], ["O", "2i", 0.3691, 0.6546, 0.2631], ["O", "2i", 0.3919, 0.8456, 0.9838], ["O", "2i", 0.3981, 0.3623, 0.4954], ["O", "2i", 0.4131, 0.8728, 0.6079], ["O", "2i", 0.4131, 0.3733, 0.1085]], "relaxed_in": "r²SCAN", "starting_structure": "an ordered model of a disordered alloy, made by putting other elements into a structure from the Materials Project or the Crystallography Open Database and relaxing it with the learned potential PET-OMat"}, "ground_state": {"method": "r²SCAN", "program": "dft", "energy_above_hull_meV_per_atom": 33, "magnetic_order": "none"}, "run_times": {"this_property": ["HSE06 single point (48 atoms, 8 k-points): 7.3 min on 16 vCPUs (AMD EPYC).", "HSE06 DFPT permittivity and Born charges with their ground state (48 atoms, 8 k-points): 21 min on 32 vCPUs (AMD EPYC).", "Together these used 13 vCPU-hours."]}}